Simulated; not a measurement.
{"formula": "Ga2Te5", "space_group": "Cmc2_1", "property": "Raman spectrum", "method": {"name": "harmonic modes at Γ, from force constants by displacements in r²SCAN+rVV10, and Born charges and Raman tensors by perturbation theory in r²SCAN, with Placzek's formula for a powder's areas at 532 nm and 300 K, off resonance", "program": "The DFT code, with our own scripts for the modes, their symmetries and their areas", "known_error": "In our tests on 40 insulators, half of 110 measured Raman lines were met within 1.4%, and nine in ten within 7%; the line of largest area was the one that is measured strongest in 8 of 10 crystals (whose spectra we took from memory), and no efficiency was set against a measured one."}, "notes": ["Strongest means of largest area. Widths aren't calculated, and a narrow line may stand taller.", "Only a few kinds of bond are examined in naming a mode's motion, so it may also stretch others.", "Polar modes are given at their transverse frequencies, with only the Raman area that is scattered within about 15 cm⁻¹ of those. Their longitudinal and oblique waves scatter at other frequencies, and are left out of the lines, the total and the shares.", "Stability away from Γ wasn't calculated.", "The values leave out spin–orbit coupling.", "The remaining notes are on the crystal's structure and ground state.", "Without spin–orbit coupling, a narrow gap in r²SCAN+rVV10 of a compound of Sb, Te, Hg or Tl can be too wide as well as too narrow."], "caution": "Some of these results are doubtful; see the notes after them.", "structure": {"cell": {"a": 4.163, "b": 16.073, "c": 13.551}, "sites": [["Ga", "4a", 0, 0.0042, 0], ["Ga", "4a", 0, 0.3868, 0.343], ["Te", "4a", 0, 0.014, 0.802], ["Te", "4a", 0, 0.1442, 0.5707], ["Te", "4a", 0, 0.239, 0.2692], ["Te", "4a", 0, 0.3083, 0.9193], ["Te", "4a", 0, 0.3969, 0.5416]], "relaxed_in": "r²SCAN+rVV10", "starting_structure": "a guess, made by putting other elements into another crystal's structure, and relaxing or resizing it with learned potentials"}, "values": {"lines_allowed_by_symmetry": 39, "strongest_line_cm-1": 116, "strongest_line_percent_of_area": 26, "strongest_line_efficiency_1e-9_per_cm_per_sr": 43000, "total_efficiency_1e-9_per_cm_per_sr": 170000, "lines": [{"frequency_cm-1": 17, "symmetry": "A2", "area_percent_of_strongest": null, "kinetic_energy_and_motion": "Te 79%, Ga 21%"}, {"frequency_cm-1": 21, "symmetry": "A1", "area_percent_of_strongest": null, "kinetic_energy_and_motion": "Te 80%, Ga 20%"}, {"frequency_cm-1": 35, "symmetry": "B2", "area_percent_of_strongest": null, "kinetic_energy_and_motion": "Te 75%, Ga 25%"}, {"frequency_cm-1": 44, "symmetry": "B2", "area_percent_of_strongest": null, "kinetic_energy_and_motion": "Te 93%"}, {"frequency_cm-1": 45, "symmetry": "B1", "area_percent_of_strongest": null, "kinetic_energy_and_motion": "Te 82%, Ga 18%"}, {"frequency_cm-1": 46, "symmetry": "A1", "area_percent_of_strongest": null, "kinetic_energy_and_motion": "Te 86%"}, {"frequency_cm-1": 46, "symmetry": "A2", "area_percent_of_strongest": null, "kinetic_energy_and_motion": "Te 84%, Ga 16%"}, {"frequency_cm-1": 49, "symmetry": "A1", "area_percent_of_strongest": null, "kinetic_energy_and_motion": "Te 76%, Ga 24%"}, {"frequency_cm-1": 52, "symmetry": "B2", "area_percent_of_strongest": 23, "kinetic_energy_and_motion": "Te 75%, Ga 25%"}, {"frequency_cm-1": 53, "symmetry": "B1", "area_percent_of_strongest": "<1", "kinetic_energy_and_motion": "Te 100%"}, {"frequency_cm-1": 67, "symmetry": "A2", "area_percent_of_strongest": 6, "kinetic_energy_and_motion": "Te 64%, Ga 36%"}, {"frequency_cm-1": 67, "symmetry": "B1", "area_percent_of_strongest": "<1", "kinetic_energy_and_motion": "Te 63%, Ga 37%"}, {"frequency_cm-1": 72, "symmetry": "A2", "area_percent_of_strongest": 9, "kinetic_energy_and_motion": "Te 99%"}, {"frequency_cm-1": 83, "symmetry": "A1", "area_percent_of_strongest": 6, "kinetic_energy_and_motion": "Te 73%, Ga 27%"}, {"frequency_cm-1": 84, "symmetry": "B2", "area_percent_of_strongest": 1, "kinetic_energy_and_motion": "Te 74%, Ga 26%"}, {"frequency_cm-1": 89, "symmetry": "A1", "area_percent_of_strongest": 1, "kinetic_energy_and_motion": "Te 96%"}, {"frequency_cm-1": 90, "symmetry": "B2", "area_percent_of_strongest": "<1", "kinetic_energy_and_motion": "Te 96%"}, {"frequency_cm-1": 99, "symmetry": "A2", "area_percent_of_strongest": "<1", "kinetic_energy_and_motion": "Te 100%"}, {"frequency_cm-1": 102, "symmetry": "B1", "area_percent_of_strongest": 38, "kinetic_energy_and_motion": "Te 100%"}, {"frequency_cm-1": 115, "symmetry": "B2", "area_percent_of_strongest": 21, "kinetic_energy_and_motion": "Te 97%"}, {"frequency_cm-1": 116, "symmetry": "A1", "area_percent_of_strongest": 100, "kinetic_energy_and_motion": "Te 98%"}, {"frequency_cm-1": 118, "symmetry": "A1", "area_percent_of_strongest": 35, "kinetic_energy_and_motion": "Te 92%"}, {"frequency_cm-1": 120, "symmetry": "B2", "area_percent_of_strongest": 10, "kinetic_energy_and_motion": "Te 94%"}, {"frequency_cm-1": 137, "symmetry": "A1", "area_percent_of_strongest": 71, "kinetic_energy_and_motion": "Te 98%"}, {"frequency_cm-1": 137, "symmetry": "B2", "area_percent_of_strongest": 4, "kinetic_energy_and_motion": "Te 98%"}, {"frequency_cm-1": 143, "symmetry": "A1", "area_percent_of_strongest": 3, "kinetic_energy_and_motion": "Te 98%"}, {"frequency_cm-1": 149, "symmetry": "B2", "area_percent_of_strongest": "<1", "kinetic_energy_and_motion": "Te 96%"}, {"frequency_cm-1": 160, "symmetry": "B2", "area_percent_of_strongest": 1, "kinetic_energy_and_motion": "Ga 67%, Te 33%; stretches Ga–Te"}, {"frequency_cm-1": 161, "symmetry": "A1", "area_percent_of_strongest": 27, "kinetic_energy_and_motion": "Ga 65%, Te 35%; stretches Ga–Te"}, {"frequency_cm-1": 165, "symmetry": "A2", "area_percent_of_strongest": "<1", "kinetic_energy_and_motion": "Ga 63%, Te 37%; stretches Ga–Te"}, {"frequency_cm-1": 165, "symmetry": "B1", "area_percent_of_strongest": "<1", "kinetic_energy_and_motion": "Ga 63%, Te 37%; stretches Ga–Te"}, {"frequency_cm-1": 168, "symmetry": "B1", "area_percent_of_strongest": "<1", "kinetic_energy_and_motion": "Ga 63%, Te 37%; stretches Ga–Te"}, {"frequency_cm-1": 168, "symmetry": "A2", "area_percent_of_strongest": 5, "kinetic_energy_and_motion": "Ga 63%, Te 37%; stretches Ga–Te"}, {"frequency_cm-1": 203, "symmetry": "A1", "area_percent_of_strongest": "<1", "kinetic_energy_and_motion": "Ga 64%, Te 36%; stretches Ga–Te"}, {"frequency_cm-1": 208, "symmetry": "B2", "area_percent_of_strongest": "<1", "kinetic_energy_and_motion": "Ga 63%, Te 37%; stretches Ga–Te"}, {"frequency_cm-1": 233, "symmetry": "B2", "area_percent_of_strongest": "<1", "kinetic_energy_and_motion": "Ga 71%, Te 29%; stretches Ga–Te"}, {"frequency_cm-1": 233, "symmetry": "A1", "area_percent_of_strongest": 2, "kinetic_energy_and_motion": "Ga 71%, Te 29%; stretches Ga–Te"}, {"frequency_cm-1": 250, "symmetry": "B2", "area_percent_of_strongest": 6, "kinetic_energy_and_motion": "Ga 78%, Te 22%; stretches Ga–Te"}, {"frequency_cm-1": 250, "symmetry": "A1", "area_percent_of_strongest": 19, "kinetic_energy_and_motion": "Ga 79%, Te 21%; stretches Ga–Te"}], "optical_modes_by_where_symmetry_allows_them": {"Raman": "7A2", "Raman and infrared": "13A1 + 6B1 + 13B2"}, "mean_electronic_permittivity": 12.99}, "ground_state": {"method": "r²SCAN+rVV10", "program": "dft", "energy_above_hull_meV_per_atom": 8, "magnetic_order": "none"}, "notes_on_the_results": {"notes": ["Its lines under 50 cm⁻¹ aren't counted among the strongest, in the shares or in the efficiencies. They lie close to the laser's own line, and their areas go nearly as the inverse square of an unsure frequency. As calculated, and in percent of the strongest line above 50 cm⁻¹, those areas are 12 at 17, 68 at 21, under 1 at 35, 5 at 44, 7 at 45, 12 at 46, 1 at 46 and 12 at 49 cm⁻¹.", "The line at 137 cm⁻¹ is 71% as strong as the strongest, so the calculation's error could make them change places.", "A spectrum might not resolve the strongest and the lines at 115.3 and 118.1 cm⁻¹. As one line, they would have an efficiency of 67618 × 10⁻⁹ per cm and steradian, but only vibrations that symmetry makes equal count as one line here.", "In the vibration at 116 cm⁻¹, with the largest move of an atom taken as 0.1 Å, the first-order changes of length include −0.01 to +0.03 Å for Ga–Te (2.57 to 2.70 Å long, and changing most at 2.69) and −0.08 to −0.06 Å for Te–Te (3.01 to 3.02 Å long).", "For the three strongest lines above 50 cm⁻¹, the sites with at least 15% of the kinetic energy are: Te2 (52%) and Te3 (43%) in the A1 line at 116 cm⁻¹; Te5 (38%) and Te1 (35%) in the A1 line at 137 cm⁻¹; Te3 (54%) and Te2 (46%) in the B1 line at 102 cm⁻¹. An element's sites are numbered in the structure's order.", "With a least direct gap of only 1.02 eV in r²SCAN+rVV10, the Raman strengths are rough, and in our test a gap of 1.2 eV gave ZnO the wrong strongest line. They grow fast as a gap narrows, so any error in the gap shows in them, and a laser of 2.33 eV that is near the real gap, or above it, gives other strengths, by resonance.", "The lowest frequency is too near zero to tell whether the crystal would distort, since for such a vibration a real one under 20 cm⁻¹ can't be told from an imaginary one.", "The remaining notes are on the crystal's structure and ground state.", "The crystal lies 8 meV per atom above another structure of this formula, one from the Materials Project in space group I4/m."]}, "run_times": {"this_property": ["r²SCAN+rVV10 finite-difference Γ-point phonons with their ground state (14 atoms, 81 k-points): 5.5 min on 16 vCPUs (Intel Xeon).", "r²SCAN DFPT permittivity and Born charges with their ground state (14 atoms, 81 k-points, 144-point k-mesh for the density and further k-points of its own for the field's response): 1.8 min on 16 vCPUs (AMD EPYC).", "r²SCAN DFPT Raman tensors and χ⁽²⁾ with their ground state (14 atoms, 24 k-points, 192-point k-mesh for the density and further k-points of its own for the field's response): 40 min on 16 vCPUs (Intel Xeon).", "Together these used 13 vCPU-hours."]}}